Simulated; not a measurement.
{"formula": "KLiAg2I4", "space_group": "I222", "property": "orbital make-up of the electronic states", "method": {"name": "r²SCAN+rVV10, with Löwdin's projections of the states", "program": "our DFT code", "known_error": "In our tests on 61 crystals, our DFT code and VASP agreed within 0.05 eV on a centre and 1 point on a share nine times in ten, but another choice of orbitals often changes a share by 10 to 60% of itself, and typically moves a centre by 0.1 eV, or by 0.3 for an early metal's d and 0.7 for a metal's p."}, "notes": ["Our DFT code projects the states on free atoms' orbitals, made orthogonal by Löwdin's method, and our own script averages over energy, so counts and shares are approximate.", "A shell's centre is the mean energy of the middle 80% of its filled states, over all its element's atoms, and its marks are the means around their 10% and 90% points. Its count includes its share of the bonds, so a formally empty shell has one too.", "Energies are from the valence-band top, and states are counted down to −12 eV, or −17 for K 3p and I 5p. A shell may have gaps between its marks, so its centre is a mean and needn't be a level. Weight in a distant band can pull a mark far out, and the centre too.", "The shares of the highest filled and the lowest empty state are means over any states that are degenerate with them. Those within 0.3 eV can differ, since a flatter band nearby can outweigh that state.", "These states are calculated without spin–orbit coupling, which would split I 5p.", "The remaining notes are on the crystal's structure and ground state.", "r²SCAN+rVV10 puts Cu's and Ag's filled d levels too high, so such a compound's gap is typically 1 to 2 eV too narrow, and can close."], "caution": "Some of these results are doubtful; see the notes after them.", "values": {"filled_shells": {"K 3p": {"electrons_per_atom": 6.0, "centre_eV": -13.85, "lower_mark_eV": -13.9, "upper_mark_eV": -13.8}, "Ag 4d": {"electrons_per_atom": 9.9, "centre_eV": -3.59, "lower_mark_eV": -4.5, "upper_mark_eV": -2.2}, "I 5p": {"electrons_per_atom": 5.6, "centre_eV": -2.39, "lower_mark_eV": -4.3, "upper_mark_eV": -1.3}}, "shares_within_0.3_eV_of_the_valence_band_top_percent": {"I 5p": 66, "Ag 4d": 28, "the rest": 6}, "shares_within_0.3_eV_of_the_conduction_band_bottom_percent": {"I 5p": 26, "Ag 4d": 5, "the rest": 68}, "shares_of_the_highest_filled_state_percent": {"I 5p": 67, "Ag 4d": 28, "the rest": 4}, "shares_of_the_lowest_empty_state_percent": {"I 5p": 24, "Ag 4d": 6, "the rest": 70}}, "structure": {"cell": {"a": 7.641, "b": 8.124, "c": 8.707}, "sites": [["K", "2a", 0, 0, 0], ["Li", "2c", 0, 0, 0.5], ["Ag", "4j", 0, 0.5, 0.1667], ["I", "8k", 0.2164, 0.2016, 0.3348]], "relaxed_in": "r²SCAN+rVV10", "starting_structure": "a calculated one from the Alexandria database"}, "ground_state": {"method": "r²SCAN+rVV10", "program": "our DFT code", "energy_above_hull_meV_per_atom": 34, "magnetic_order": "none"}, "notes_on_the_results": {"notes": ["The highest energy at which K 3p holds most of the states is −13.82 eV, and the next band begins 0.80 eV above that.", "The rest of the states lies in shells that aren't named, such as most elements' outer s, or in no orbital, as between the atoms. At the conduction-band bottom it is so large that the named shells are a poor description. Most metals' empty p shells aren't projected on, so their neighbours' counts and shares take in part of that weight."]}, "run_times": {"this_property": ["Our DFT code, r²SCAN+rVV10 single point with density of states (8 atoms, 5×5×5 k-mesh, 10×10×10 k-mesh for the density of states): 36 s on 16 vCPUs (Intel Xeon)."]}}